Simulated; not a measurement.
{"formula": "PtCuAu6", "space_group": "P4/mmm", "property": "Bader charges", "method": {"name": "r²SCAN, with Bader's analysis of the density", "program": "our DFT code", "known_error": "In our tests on over 100 crystals, our DFT code's and VASP's mean charges of an element differed by 0.01 e in the median, and by about 0.3 e at most, in perchlorates, where our DFT code's match a calculation with all the electrons."}, "notes": ["A Bader charge is not an oxidation state: in a salt it's usually smaller, and in an alloy it also counts how the atoms share the space.", "Our own script averages the atoms' charges, and gives any maximum of the density on a bond between two like atoms of a non-metal or metalloid to those atoms.", "Electrons between the atoms, as in an electride, count as an atom's unless the density has a maximum there.", "The values leave out spin–orbit coupling."], "structure": {"cell": {"a": 5.718, "c": 4.05}, "sites": [["Pt", "1a", 0, 0, 0], ["Cu", "1c", 0.5, 0.5, 0], ["Au", "2f", 0, 0.5, 0], ["Au", "4k", 0.2545, 0.2545, 0.5]], "relaxed_in": "r²SCAN", "starting_structure": "a calculated one from the Alexandria database"}, "values": {"mean_charges_e": {"Pt": -0.13, "Cu": 0.44, "Au": -0.05}, "mean_basin_volumes_Å3": {"Pt": 17.3, "Cu": 11.5, "Au": 17.3}}, "ground_state": {"method": "r²SCAN", "program": "our DFT code", "energy_above_hull_meV_per_atom": 49, "magnetic_order": "none"}, "run_times": {"this_property": ["Our DFT code, r²SCAN single point with Bader charges (8 atoms, 648 k-points): 24 s on 4 vCPUs (AMD EPYC)."]}}